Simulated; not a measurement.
{"formula": "Ag2V3PoS6", "space_group": "P-62m", "property": "relaxed structure and formation energy", "method": {"name": "r²SCAN", "program": "our DFT code", "known_error": "On compounds other than oxides and halides in our tests, it missed measured formation enthalpies by 0.06 eV per atom and volumes by 1.6% on average."}, "notes": ["DFT took every step of the relaxation. No distortion of lower symmetry was looked for, except any that an order of spins or orbitals brings, so the crystal may be unstable against one.", "The values with spin–orbit coupling rest on a further run, with no atom moved and the spins started along c. All the others leave it out. In our tests on six compounds, our DFT code and VASP differed by 0.01 eV per atom on average in the coupling's effect on the formation energy.", "The hull is built from a list of measured and predicted phases of these elements, in the same method. Most of those were relaxed by a learned potential and then loosely by DFT, which in a few left the potential's cell as it was.", "In our tests the cohesive energies of 22 transition metals missed by 0.4 eV per atom on average, and a compound carries its elements' errors in proportion.", "Without spin–orbit coupling, which lowers free atoms of Tl, Pb, Bi and Po, the cohesive energy is too high.", "The density takes Po's mass number as 209.", "A label such as S1 counts that element's sites, in the structure's order.", "Our list of phases has no other structure of this formula, so none was compared.", "Nearly all the compounds of Po from which the hull is built are copies of like elements' compounds, so a missing competing phase is likelier than usual.", "Polonium has no stable isotope, so this crystal is radioactive.", "Its gap is called direct or indirect in the zone of the magnetic cell, which is twice as large as the crystal's primitive cell and folds its bands.", "Without spin–orbit coupling, the gap in r²SCAN of a compound of Pb, Bi or Po can be far wider than the real one, as it is in PbTe and Bi₂Te₃.", "r²SCAN can choose the wrong magnetic order, or give one to a crystal that really has none."], "caution": "Some of these results are doubtful; see the notes after them.", "values": {"formation_energy_eV_per_atom": -0.835, "energy_above_hull_meV_per_atom": 0, "cohesive_energy_eV_per_atom": 4.14, "band_gap_eV": 0.14, "gap_is_direct": false, "least_direct_gap_eV": 0.22, "density_g_per_cm3": 5.78, "volume_Å3_per_atom": 18.42, "magnetic_order": "antiferromagnetic", "kind_of_order_is_decided_in_this_method": true, "net_moment_μB_per_formula_unit": 0.0, "formation_energy_with_spin_orbit_eV_per_atom": -0.824, "band_gap_with_spin_orbit_eV": 0.17, "dimensions_of_bonding": 3, "is_polar": false, "nearest_neighbours_Å": {"V–S": 2.36, "Ag–S": 2.59, "Po–S": 2.7}, "neighbours": {"Ag": "2 S at 2.59 Å (180° apart), 3 Ag at 3.23 Å and 3 Po at 3.23 Å", "V": "6 S at 2.36 Å and 6 V (4 at 3.18 and 2 at 3.34 Å) [VS₆ trigonal prism]", "Po": "2 S at 2.70 Å (180° apart) and 6 Ag at 3.23 Å", "S1": "3 V at 2.36 Å and 1 Po at 2.70 Å", "S2": "3 V at 2.36 Å and 1 Ag at 2.59 Å"}, "lowest_mixture_of_other_formulas": [{"formula": "Ag3VS4", "space_group": "Pmn2_1", "share_of_atoms": 0.444, "formation_energy_eV_per_atom": -0.497, "structure_is_from": "our own calculations"}, {"formula": "V3S4", "space_group": "C2/m", "share_of_atoms": 0.292, "formation_energy_eV_per_atom": -1.304, "structure_is_from": "the Materials Project"}, {"formula": "V5S8", "space_group": "C2/m", "share_of_atoms": 0.181, "formation_energy_eV_per_atom": -1.2}, {"formula": "Po", "space_group": "P3_221", "share_of_atoms": 0.083, "formation_energy_eV_per_atom": -0.033, "lies_below_the_elements_reference": true, "structure_is_by_analogy": true}], "energy_above_that_mixture_meV_per_atom": -15}, "structure": {"cell": {"a": 5.603, "c": 8.131}, "sites": [["Ag", "2c", "1/3", "2/3", 0], ["V", "3g", 0.3442, 0, 0.5], ["Po", "1a", 0, 0, 0], ["S", "2e", 0, 0, 0.332], ["S", "4h", "1/3", "2/3", 0.3186]], "relaxed_in": "r²SCAN", "before_relaxation": {"source": "a calculated one, made by putting other elements into a structure from the Materials Project or the Crystallography Open Database, with its cell estimated from like compounds, by learned potentials and a fit to DFT's volumes", "space_group": "P-62m", "cell": {"a": 5.566, "c": 8.141}, "sites": [["Ag", "2c", "1/3", "2/3", 0], ["V", "3g", 0.3405, 0, 0.5], ["Po", "1a", 0, 0, 0], ["S", "2e", 0, 0, 0.3272], ["S", "4h", "1/3", "2/3", 0.3172]]}}, "notes_on_the_results": {"notes": ["Through its 6 S, V shares edges with 6 V. That count leaves out Ag and Po.", "The formation energy is relative to fcc Ag, bcc V, simple cubic Po and orthorhombic S₈.", "The relaxed crystal is itself among the listed phases, one built by analogy with a form of Ag₂V₃TeS₆.", "In its magnetic order, a distortion shifts atoms by up to 0.02 Å, which is averaged out in the structure that is given.", "Spin–orbit coupling changes the gap by at most a third, and on average narrows the direct gaps by under a third of the least one, so the bands are taken not to be inverted by it. Its band edges weren't searched for again with spin–orbit coupling, so its gap with that may be too wide."]}, "run_times": {"relaxation_and_ground_state": ["Our DFT code, r²SCAN single point, 7 runs (12 atoms): from 13 s (240 k-points, light settings) to 86 s (48 k-points, spin-polarised) on 4 vCPUs, summing to 4.6 min.", "Our DFT code, r²SCAN single point, 8 runs: from 32 s to 9.6 min (both of those: 24 atoms, 120 k-points, spin-polarised, light settings) on 16 vCPUs, summing to 27 min.", "Our DFT code, r²SCAN relaxation, with its SCF unconverged, 4 runs (12 atoms, 245 k-points, spin-polarised): from 2.2 min to 6.2 min (both of those: 2 steps) on 16 vCPUs, summing to 16 min.", "Our DFT code, r²SCAN relaxation, 7 runs (spin-polarised): from 5.8 min (12 atoms, 245 k-points, 10 steps) to 32 min (24 atoms, 90 k-points, 6 steps) on 16 vCPUs, summing to 97 min.", "Our DFT code, r²SCAN single point with band energies, 4 runs (24 atoms, spin-polarised): from 87 s (45 k-points, bands at 14 k-points) to 7.9 min (90 k-points, bands at 89 k-points) on 16 vCPUs, summing to 16 min.", "Our DFT code, r²SCAN+SOC single point with band energies (24 atoms, 45 k-points, bands at 14 k-points): 12 min on 16 vCPUs (Intel Xeon).", "Together these used 45 vCPU-hours."]}}